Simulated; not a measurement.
{"formula": "Ca4BiSbN", "space_group": "I4mm", "property": "Bader charges", "method": {"name": "r²SCAN+rVV10, with Bader's analysis of the density", "program": "our DFT code", "known_error": "In our tests on over 100 crystals, our DFT code's and VASP's mean charges of an element differed by 0.01 e in the median, and by about 0.3 e at most, in perchlorates, where our DFT code's match a calculation with all the electrons."}, "notes": ["Sites are numbered by element in the order of the structure's list, and are given only where an element's atoms differ by 0.05 e or more.", "A Bader charge is not an oxidation state: in a salt it's usually smaller, and in an alloy it also counts how the atoms share the space.", "Our own script averages the atoms' charges, and gives any maximum of the density on a bond between two like atoms of a non-metal or metalloid to those atoms.", "Electrons between the atoms, as in an electride, count as an atom's unless the density has a maximum there.", "The values leave out spin–orbit coupling."], "structure": {"cell": {"a": 4.78, "c": 16.049}, "sites": [["Ca", "2a", 0, 0, 0], ["Ca", "2a", 0, 0, 0.3137], ["Ca", "4b", 0, 0.5, 0.1546], ["Bi", "2a", 0, 0, 0.7987], ["Sb", "2a", 0, 0, 0.5151], ["N", "2a", 0, 0, 0.157]], "relaxed_in": "r²SCAN+rVV10", "starting_structure": "a calculated one from the Open Quantum Materials Database"}, "values": {"mean_charges_e": {"Ca": 1.39, "Bi": -1.76, "Sb": -1.88, "N": -1.92}, "charges_of_unlike_sites_e": {"Ca1": 1.42, "Ca2": 1.41, "Ca3": 1.36}, "mean_basin_volumes_Å3": {"Ca": 14.5, "Bi": 53.6, "Sb": 52.8, "N": 19.0}}, "ground_state": {"method": "r²SCAN+rVV10", "program": "our DFT code", "energy_above_hull_meV_per_atom": 64, "magnetic_order": "none"}, "run_times": {"this_property": ["Our DFT code, r²SCAN+rVV10 single point with Bader charges (7 atoms, 512 k-points): 29 s on 4 vCPUs (AMD EPYC)."]}}